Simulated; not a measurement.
{"material": "amorphous SiO₂/largely crystalline HfO₂ with an oxide layer of 50% Al and 50% Lu", "family": "dipole layers between amorphous silica and largely crystalline hafnia", "design": {"dopant": "Al", "codopant": "Lu", "share": 50}, "added_cations_1e14_per_cm2": {"Al": 3.63, "Lu": 3.63}, "method": "Learned potentials made this structure. NEP89 quenched the two films, and PET-MAD relaxed them, and then, with every mass set to 25 u, melted the middle of the stack at 5000 K, held it at 3200 K for 4.5 ps, cooled it to 1400 K in 9 ps and then to 100 K, and relaxed it. r²SCAN at 500 eV (PAW, Γ point, dipole correction) then relaxed it for up to 12 steps, towards 0.12 eV/Å. Atoms tagged 0 stayed where the potentials put them, and those tagged 2 moved as one body. The undoped stacks' and crystalline oxides' values were calculated beforehand in the DFT code, with the same PAW files. A threshold shift is the vacuum step of a blank, which is the same stack with a layer of HfO₂, less this stack's.", "check_against_measurements": "This method missed its check: for six elements, differences between mean shifts were 0.32 V off, where 0.25 was allowed and predicting no change gives 0.44. That supports a large change's direction, and not its size. The other quantities are unchecked. Measured with Al alone, in other stacks: +40 mV for each 10¹⁴/cm² (Suarez-Segovia et al., IEEE Electron Device Letters), and +0.12 V for 0.56 nm of its oxide (Zheng et al., IEEE Transactions on Electron Devices, 2022). No measured shift was compared for Lu.", "limits": "There is no silicon channel, gate metal or fixed charge, and the layer was put at the interface by hand. The potentials have no explicit long-range electrostatics. PET-MAD's energies favour large dipoles more than r²SCAN's do, so it probably exaggerates differences between layers. The slab's free faces can set its gap. The melt's height is fixed by an assumed volume for each oxide, which the added thickness mostly repeats.", "note": "This is one small glass. Its step scatters from glass to glass by 0.6 to 1.2 V, depending on the layer, so only the mean of many is a prediction. A state's shares are as the DFT code divides it among the atoms, and another division would give other shares.", "zero_of_the_shifts": "The blank only adds HfO₂ to HfO₂, which should shift nothing, yet its vacuum step lies 0.26 ± 0.05 V from that of the stack with no layer, for an unknown cause. So the zero of these shifts is unsure by about that much, and those from the blank were mostly more negative than the measured ones. This layer's mean shift is negative from the blank and positive from the stack with no layer, so the calculation doesn't show which way it moves a threshold.", "threshold_shift_of_all_cells_V": {"mean": -0.135, "standard_error": 0.084, "cells": 128, "mean_from_the_stack_with_no_layer": 0.13}, "r2SCAN": {"vacuum_step_hafnia_less_silica_eV": -0.658, "slab_gap_eV": 4.011, "highest_filled_state_shares": {"O": 0.95, "Si": 0.0, "Hf": 0.04, "Al": 0.0, "Lu": 0.0}, "lowest_empty_state_shares": {"O": 0.4, "Si": 0.0, "Hf": 0.59, "Al": 0.0, "Lu": 0.01}, "threshold_shift_V": -1.238, "largest_force_left_eV_per_angstrom": 0.097, "dopants": {"Al": {"effective_coordination_number": 4.31, "oxygen_bond_angstrom": 1.789, "share_of_its_oxygens_on_Si": 0.56, "share_of_its_oxygens_on_Hf": 0.62}, "Lu": {"effective_coordination_number": 5.2, "oxygen_bond_angstrom": 2.219, "share_of_its_oxygens_on_Si": 0.47, "share_of_its_oxygens_on_Hf": 0.68}}, "Si_O_Si_bridges": 39, "oxygens_on_one_Si": 18, "O_O_bonds": 0}, "structure_from_the_learned_potentials": {"cell_angstrom": [10.5, 10.5, 29.0], "elements": "O O O O Si Si O Si Si Si Si O O Si O O O O Si O O O Si O O O Si Si O Si Si Si Si O O O O Si O O O Si O Si O O O O Si O O O O O O Si Si O Si O O O O O Si O O O O Si O O Hf O O O O O O O O O O O O O O Hf O Hf O Hf O O Hf O O O O O Hf Hf O Hf O O O O O Hf O Hf Hf Hf O Hf O Hf O Hf O O O O O O Hf Hf Hf O Hf O O O Hf Hf Hf O O O O Hf Hf O O Al O O O Lu O O O O Al Al O Lu Al O O Lu O Lu", "tags": "11100110101111110100100100100100010101110111101110000011010011101010010111211112112221122211221212112121222222211222121212121112221211212112111211111111111111111111", "positions_angstrom": [[1.976, 2.875, 10.338], [9.111, 5.856, 11.489], [10.061, 5.269, 13.819], [1.158, 9.436, 7.558], [10.282, 9.322, 8.365], [9.391, 9.314, 16.035], [6.226, 1.44, 12.335], [3.871, 9.848, 6.873], [10.471, 5.864, 12.351], [7.702, 5.45, 6.824], [4.053, 0.137, 9.756], [4.059, 6.412, 11.209], [1.134, 5.041, 11.54], [0.899, 1.934, 14.142], [5.939, 0.828, 15.807], [9.825, 1.886, 13.868], [6.388, 6.367, 6.625], [8.163, 0.012, 11.16], [8.786, 3.986, 9.217], [4.925, 8.612, 6.703], [10.335, 4.315, 9.439], [4.45, 1.598, 9.194], [5.206, 7.167, 7.386], [10.393, 9.778, 12.636], [5.641, 7.363, 8.951], [8.546, 9.056, 5.785], [4.037, 6.057, 12.834], [4.771, 2.083, 7.681], [7.656, 3.997, 6.09], [1.287, 4.343, 10.087], [1.164, 9.407, 5.947], [3.706, 4.853, 8.281], [9.131, 0.048, 6.188], [4.904, 4.861, 9.372], [3.899, 6.18, 7.345], [7.973, 3.704, 10.567], [9.299, 10.493, 7.817], [7.76, 4.957, 11.611], [6.645, 9.488, 12.948], [4.871, 7.28, 13.445], [9.624, 7.906, 7.904], [9.784, 10.25, 11.203], [7.578, 2.986, 15.293], [6.578, 10.465, 11.677], [5.378, 10.106, 10.579], [0.422, 7.996, 5.538], [2.856, 0.474, 10.846], [6.601, 5.956, 11.083], [5.321, 6.232, 10.163], [3.931, 3.467, 7.449], [6.352, 2.299, 7.549], [4.395, 0.877, 6.638], [0.125, 0.099, 5.481], [2.744, 9.601, 5.688], [0.101, 1.14, 10.883], [1.624, 1.534, 11.162], [9.46, 7.758, 6.268], [7.414, 5.934, 15.346], [7.792, 2.586, 6.895], [8.871, 6.288, 6.048], [10.044, 8.418, 14.862], [7.564, 4.331, 13.048], [2.012, 8.559, 14.223], [8.246, 1.367, 5.905], [4.388, 0.763, 15.398], [8.867, 2.793, 8.106], [1.904, 1.887, 12.732], [2.251, 5.004, 8.98], [7.91, 5.144, 8.43], [0.544, 8.572, 13.581], [3.472, 9.816, 8.46], [10.288, 9.308, 9.977], [3.422, 4.184, 18.865], [3.027, 6.314, 19.847], [1.566, 9.609, 23.516], [3.626, 7.56, 17.685], [10.227, 10.486, 16.781], [5.759, 8.308, 15.726], [5.949, 6.146, 20.55], [6.808, 6.11, 23.519], [0.178, 9.087, 19.28], [7.444, 4.635, 17.789], [1.88, 7.858, 21.699], [9.624, 9.613, 23.466], [9.62, 6.118, 23.474], [1.711, 5.735, 16.065], [7.968, 2.802, 19.972], [5.661, 0.861, 23.088], [4.411, 4.368, 21.506], [8.253, 6.114, 21.997], [6.513, 7.728, 18.283], [4.85, 7.316, 19.447], [4.411, 0.861, 21.501], [7.136, 4.363, 21.703], [8.34, 3.034, 17.158], [7.135, 0.862, 21.703], [5.084, 5.416, 18.375], [4.367, 6.121, 23.464], [7.859, 1.118, 17.931], [2.726, 5.949, 13.815], [5.665, 4.362, 23.091], [3.435, 0.686, 18.905], [7.135, 7.862, 21.706], [6.58, 4.54, 19.602], [1.884, 0.861, 21.699], [9.663, 0.862, 21.513], [9.622, 2.612, 23.468], [6.81, 9.612, 23.519], [1.881, 4.364, 21.694], [2.999, 9.61, 21.983], [4.368, 9.613, 23.456], [6.688, 1.192, 19.571], [6.122, 6.437, 16.638], [0.418, 0.86, 23.094], [9.662, 4.364, 21.514], [5.66, 7.862, 23.092], [1.43, 3.426, 14.718], [0.419, 4.361, 23.095], [1.508, 4.43, 18.952], [0.416, 7.859, 23.097], [0.143, 6.611, 18.802], [1.565, 6.107, 23.517], [8.162, 9.775, 19.841], [1.565, 2.614, 23.51], [9.528, 4.305, 16.051], [3.024, 9.385, 19.779], [3.362, 4.25, 15.182], [3.001, 6.112, 21.986], [8.251, 9.612, 21.995], [4.368, 2.613, 23.455], [10.195, 4.642, 19.405], [6.809, 2.612, 23.515], [8.125, 10.078, 15.392], [1.626, 8.658, 16.875], [8.253, 2.612, 21.994], [1.791, 7.896, 18.788], [3.0, 2.614, 21.981], [8.462, 5.933, 19.871], [5.512, 2.789, 19.21], [9.663, 7.859, 21.513], [8.737, 8.42, 17.242], [2.824, 7.351, 15.677], [9.013, 7.901, 19.212], [4.41, 7.86, 21.503], [1.503, 0.805, 15.066], [0.46, 4.812, 15.275], [3.421, 3.572, 17.022], [9.944, 2.921, 18.381], [4.292, 10.18, 14.188], [10.017, 0.636, 18.97], [3.059, 2.427, 19.854], [0.465, 7.364, 12.518], [4.423, 4.404, 13.048], [1.566, 0.732, 18.268], [8.265, 4.597, 14.641], [1.56, 10.493, 16.619], [3.478, 0.387, 16.726], [7.74, 1.256, 14.178], [5.44, 8.799, 14.035], [4.056, 2.262, 14.681], [4.419, 5.852, 15.748], [6.696, 9.692, 17.07], [5.385, 10.445, 18.725], [4.318, 2.351, 12.629]]}, "structure_after_r2SCAN": {"cell_angstrom": [10.5, 10.5, 29.0], "elements": "O O O O Si Si O Si Si Si Si O O Si O O O O Si O O O Si O O O Si Si O Si Si Si Si O O O O Si O O O Si O Si O O O O Si O O O O O O Si Si O Si O O O O O Si O O O O Si O O Hf O O O O O O O O O O O O O O Hf O Hf O Hf O O Hf O O O O O Hf Hf O Hf O O O O O Hf O Hf Hf Hf O Hf O Hf O Hf O O O O O O Hf Hf Hf O Hf O O O Hf Hf Hf O O O O Hf Hf O O Al O O O Lu O O O O Al Al O Lu Al O O Lu O Lu", "tags": "11100110101111110100100100100100010101110111101110000011010011101010010111211112112221122211221212112121222222211222121212121112221211212112111211111111111111111111", "positions_angstrom": [[2.016, 2.902, 10.265], [9.127, 5.898, 11.438], [10.118, 5.387, 13.772], [1.158, 9.436, 7.558], [10.282, 9.322, 8.365], [9.528, 9.574, 15.881], [6.277, 1.47, 12.273], [3.871, 9.848, 6.873], [10.498, 5.952, 12.289], [7.702, 5.45, 6.824], [4.067, 0.135, 9.75], [4.086, 6.584, 11.17], [1.142, 5.082, 11.499], [1.006, 2.112, 14.067], [6.078, 1.034, 15.604], [9.943, 2.092, 13.759], [6.388, 6.367, 6.625], [8.221, 0.081, 11.126], [8.786, 3.986, 9.217], [4.925, 8.612, 6.703], [10.332, 4.31, 9.425], [4.45, 1.598, 9.194], [5.206, 7.167, 7.386], [10.499, 9.903, 12.57], [5.641, 7.363, 8.951], [8.546, 9.056, 5.785], [3.974, 6.178, 12.773], [4.771, 2.083, 7.681], [7.656, 3.997, 6.09], [1.285, 4.349, 10.068], [1.164, 9.407, 5.947], [3.706, 4.853, 8.281], [9.131, 0.048, 6.188], [4.885, 4.877, 9.4], [3.899, 6.18, 7.345], [7.974, 3.713, 10.566], [9.299, 10.493, 7.817], [7.794, 4.981, 11.603], [6.638, 9.39, 12.754], [4.606, 7.481, 13.501], [9.624, 7.906, 7.904], [9.836, 10.326, 11.158], [7.73, 3.222, 15.298], [6.627, 10.493, 11.613], [5.43, 10.137, 10.501], [0.422, 7.996, 5.538], [2.873, 0.485, 10.831], [6.598, 5.947, 11.09], [5.333, 6.259, 10.162], [3.931, 3.467, 7.449], [6.352, 2.299, 7.549], [4.395, 0.877, 6.638], [0.125, 0.099, 5.481], [2.744, 9.601, 5.688], [0.149, 1.209, 10.807], [1.672, 1.58, 11.12], [9.46, 7.758, 6.268], [7.504, 6.173, 15.179], [7.792, 2.586, 6.895], [8.871, 6.288, 6.048], [10.169, 8.57, 14.79], [7.661, 4.349, 13.043], [2.115, 8.674, 14.044], [8.246, 1.367, 5.905], [4.517, 0.962, 15.245], [8.867, 2.793, 8.106], [1.987, 2.057, 12.649], [2.251, 5.004, 8.98], [7.91, 5.144, 8.43], [0.629, 8.678, 13.481], [3.472, 9.816, 8.46], [10.318, 9.331, 9.968], [3.531, 4.481, 18.759], [3.162, 6.64, 19.692], [1.728, 9.928, 23.354], [3.795, 7.776, 17.492], [10.389, 10.721, 16.636], [5.829, 8.509, 15.582], [6.087, 6.468, 20.386], [6.971, 6.429, 23.357], [0.356, 9.37, 19.122], [7.562, 4.972, 17.669], [2.043, 8.177, 21.537], [9.786, 9.932, 23.304], [9.782, 6.437, 23.312], [1.863, 5.921, 16.002], [8.101, 3.114, 19.787], [5.823, 1.18, 22.925], [4.573, 4.687, 21.344], [8.415, 6.433, 21.835], [6.629, 7.991, 18.097], [4.989, 7.638, 19.281], [4.573, 1.18, 21.339], [7.298, 4.682, 21.541], [8.452, 3.313, 17.146], [7.297, 1.181, 21.541], [5.19, 5.672, 18.246], [4.529, 6.44, 23.302], [8.014, 1.363, 17.779], [2.663, 5.986, 13.717], [5.827, 4.681, 22.929], [3.604, 1.004, 18.735], [7.297, 8.182, 21.543], [6.686, 4.834, 19.472], [2.046, 1.18, 21.537], [9.825, 1.181, 21.351], [9.785, 2.931, 23.306], [6.972, 9.932, 23.357], [2.043, 4.684, 21.531], [3.161, 9.929, 21.821], [4.53, 9.932, 23.294], [6.849, 1.451, 19.42], [6.224, 6.64, 16.506], [0.58, 1.179, 22.932], [9.824, 4.684, 21.352], [5.822, 8.181, 22.929], [1.502, 3.575, 14.703], [0.581, 4.68, 22.932], [1.627, 4.752, 18.842], [0.578, 8.178, 22.935], [0.278, 6.915, 18.616], [1.727, 6.426, 23.355], [8.323, 10.07, 19.694], [1.728, 2.933, 23.348], [9.652, 4.59, 16.05], [3.208, 9.675, 19.587], [3.445, 4.376, 15.145], [3.163, 6.431, 21.824], [8.413, 9.931, 21.833], [4.53, 2.932, 23.293], [10.31, 4.957, 19.226], [6.971, 2.931, 23.353], [8.285, 10.334, 15.192], [1.817, 8.897, 16.698], [8.415, 2.931, 21.831], [1.955, 8.167, 18.607], [3.162, 2.933, 21.819], [8.602, 6.259, 19.726], [5.664, 3.041, 19.055], [9.825, 8.178, 21.351], [8.85, 8.725, 17.107], [2.994, 7.516, 15.494], [9.188, 8.2, 19.064], [4.572, 8.18, 21.341], [1.652, 0.948, 14.911], [0.587, 5.018, 15.225], [3.532, 3.702, 16.977], [10.116, 3.17, 18.282], [4.373, 10.398, 14.029], [10.184, 0.915, 18.807], [3.197, 2.731, 19.718], [0.464, 7.461, 12.424], [4.471, 4.567, 12.915], [1.736, 1.004, 18.11], [8.398, 4.809, 14.607], [1.722, 10.706, 16.485], [3.641, 0.612, 16.583], [7.835, 1.573, 14.07], [5.43, 8.952, 13.916], [4.168, 2.458, 14.563], [4.55, 5.951, 15.611], [6.834, 9.919, 16.903], [5.549, 10.721, 18.563], [4.38, 2.493, 12.503]]}, "run_times": ["melt and quench of 2 cells with the learned potential PET-MAD, 64 runs (164 atoms): 1,995 to 9,779 s each on 4 vCPUs (AMD EPYC, Intel Xeon).", "r²SCAN relaxation, 128 runs (164 atoms): 112 to 1,323 s each on 16 vCPUs (AMD EPYC, Intel Xeon).", "HSE06 single point, 4 runs (164 atoms): 465 to 847 s each on 16 vCPUs (AMD EPYC, Intel Xeon)."]}